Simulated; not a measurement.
{"formula": "NaAcP2S6", "space_group": "P-1", "property": "electric field gradients and quadrupole couplings", "method": {"name": "r²SCAN", "program": "dft", "known_error": "In our tests on 74 crystals, 83 quadrupole couplings of various elements lay typically 10% from the measured ones, and within 25% four times in five, though small ones can be far off."}, "notes": ["The gradients are for atoms at rest. Vzz is the tensor's principal value of largest size. A coupling is the size of eQVzz/h, for the isotope's tabulated quadrupole moment Q (Stone, IAEA, INDC(NDS)-0833, 2021). A site's number counts its element's sites in the structure's order.", "We haven't compared a gradient at Ac with measurement, so the known error doesn't cover it.", "The values leave out spin–orbit coupling.", "The remaining notes are on the crystal's structure and ground state.", "The gap in r²SCAN is typically 20 to 30% too narrow, by our tests."], "caution": "Some of these results are doubtful; see the notes after them.", "structure": {"cell": {"a": 7.18, "b": 7.402, "c": 9.582, "alpha": 87.76, "beta": 85.86, "gamma": 86.8}, "sites": [["Na", "2i", 0.0115, 0.0923, 0.2203], ["Ac", "2i", 0.4868, 0.6076, 0.2503], ["P", "2i", 0.1357, 0.5395, 0.536], ["P", "2i", 0.4399, 0.8935, 0.9393], ["S", "2i", 0.105, 0.536, 0.7477], ["S", "2i", 0.1868, 0.7842, 0.4471], ["S", "2i", 0.2124, 0.8087, 0.056], ["S", "2i", 0.321, 0.3364, 0.4685], ["S", "2i", 0.3497, 0.3047, 0.0624], ["S", "2i", 0.3846, 0.9997, 0.7496]], "relaxed_in": "r²SCAN", "starting_structure": "a guess, made by putting other elements into another crystal's structure, and relaxing or resizing it with learned potentials"}, "values": {"sites": {"Na": {"Vzz_1e21_V_per_m2": 0.76, "asymmetry": 0.93, "Vzz_axis": "at 83° to its shortest bond (to S)", "isotope": "23Na", "quadrupole_coupling_size_MHz": 1.9, "highest_NQR_line_MHz": 1.08}, "Ac": {"Vzz_1e21_V_per_m2": 6.44, "asymmetry": 0.86}, "P1": {"Vzz_1e21_V_per_m2": 0.98, "asymmetry": 0.96}, "P2": {"Vzz_1e21_V_per_m2": 1.11, "asymmetry": 0.54}, "S1": {"Vzz_1e21_V_per_m2": 18.1, "asymmetry": 0.25, "isotope": "33S", "quadrupole_coupling_size_MHz": 30.4, "highest_NQR_line_MHz": 15.4}, "S2": {"Vzz_1e21_V_per_m2": 18.3, "asymmetry": 0.13, "isotope": "33S", "quadrupole_coupling_size_MHz": 30.7, "highest_NQR_line_MHz": 15.4}, "S3": {"Vzz_1e21_V_per_m2": 18.3, "asymmetry": 0.11, "isotope": "33S", "quadrupole_coupling_size_MHz": 30.7, "highest_NQR_line_MHz": 15.4}, "S4": {"Vzz_1e21_V_per_m2": 17.6, "asymmetry": 0.12, "isotope": "33S", "quadrupole_coupling_size_MHz": 29.6, "highest_NQR_line_MHz": 14.8}, "S5": {"Vzz_1e21_V_per_m2": 17.5, "asymmetry": 0.12, "isotope": "33S", "quadrupole_coupling_size_MHz": 29.4, "highest_NQR_line_MHz": 14.7}, "S6": {"Vzz_1e21_V_per_m2": 18.6, "asymmetry": 0.21, "isotope": "33S", "quadrupole_coupling_size_MHz": 31.2, "highest_NQR_line_MHz": 15.7}}}, "ground_state": {"method": "r²SCAN", "program": "dft", "energy_above_hull_meV_per_atom": 0, "magnetic_order": "none"}, "notes_on_the_results": {"notes": ["Where the asymmetry is near 1, Vzz's sign and axis say little."]}, "run_times": {"this_property": ["r²SCAN single point with electric field gradients (20 atoms, 80 k-points): 34 s on 16 vCPUs (Intel Xeon)."]}}